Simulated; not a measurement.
{"material": "amorphous Tb₀.₆Si₀.₄O₁.₇ on 4H-SiC", "family": "amorphous insulators on GaN and silicon carbide", "design": {"channel": "4H-SiC", "host": "Tb", "guest": "Si", "share": 0.4, "nitrogen": 0}, "what": "one periodic stack of amorphous Tb₀.₆Si₀.₄O₁.₇ and 4H-SiC(0001), with two interfaces", "formula": "Tb22C120H24O75Si135", "method": "Quenched from the melt with the learned potential PET-MAD, and partly relaxed in r²SCAN (our DFT code) with the channel's inner planes held. The barriers use this stack's line-up, HSE06 edges for the channel, and dielectric-dependent PBE0 edges for the vibrating glass. The channel is two mirrored halves, whose backs are capped with hydrogen and face each other across a gap.", "check_against_measurements": {"summary": "Barriers for holes were compared with 18 photoemission values from three groups, mostly of simple oxides on GaN. A change of insulator within one group's values was 0.63 eV off, against 1.03 eV for predicting no change, but among the metal oxides alone it was hardly better than predicting no change. Barriers for electrons failed the same check (1.6 eV off, no better than no change), and oxynitrides, the interface's own dipole and the other properties are unchecked.", "properties": {"barrier for holes": {"bar": "missed, with an error in a change of 0.63 eV, where 0.5 was allowed and predicting no change gives 1.03", "least_change_taken_as_resolved": "0.65 eV"}}, "failed": {"barrier for electrons": "an error in a change of 1.63 eV, against a bar of 0.50 and 1.60 for predicting no change"}}, "known_limit": "Against 12 measured cases on GaN and SiC, ten of this method's conduction edges were within about 0.8 eV, as often high as low. MgO's was about 3 eV too low, and that of an oxide of Al and Ti 1.5 eV too high. So a change in the barrier for electrons between insulators was no better than predicting none. Where our DFT code holds a lanthanide's 4f shell in the core, it uses pslibrary's PAW files with an added f projector. That projector was set by agreement with VASP, so a repeat in VASP isn't wholly independent.", "caveats": ["The learned potential treated Tb as Y. DFT has Tb with its 4f shell in the core, so the edges leave out any 4f levels.", "By our own rule, a cell is partly crystallised if its cations' strongest Bragg peak is over half a perfect crystal's. Glassy ones have 0.15 to 0.4 of it, and some lie between.", "The hybrid's gaps of these glasses can miss those of real films by about 2 eV either way. Silica's is 9.9 eV against a measured 8.9 (Afanas'ev and Stesmans, 2000), and MgO's barriers on GaN are 2.3 eV for holes and 0.1 for electrons, against a measured 1.2 and 2.8 (Supardan and colleagues, 2019)."], "quench_ps": 13.8, "partly_crystallised": false, "strongest_bragg_peak_of_the_cations": 0.221, "barriers_ev": {"electrons": 1.177, "holes": 2.301}, "r2scan_gap_at_one_k_point_ev": 2.334, "largest_force_left_ev_angstrom": 0.031, "structure_from_learned_potential": {"lattice_angstrom": [[9.228, 5.328, 0.0], [-9.228, 5.328, 0.0], [0.0, 0.0, 45.902]], "sites_fractional": [["Si", 0.0031, 0.5022, 0.5982], ["Si", 0.1677, 0.8347, 0.597], ["Si", 0.0019, 0.0007, 0.5963], ["Si", 0.1679, 0.336, 0.5987], ["Si", 0.3378, 0.6733, 0.5982], ["Si", 0.3339, 0.1689, 0.596], ["Si", 0.5069, 0.502, 0.5968], ["Si", 0.6643, 0.8355, 0.5958], ["Si", 0.4991, 0.0046, 0.597], ["Si", 0.6699, 0.337, 0.5993], ["Si", 0.8358, 0.6761, 0.5975], ["Si", 0.8327, 0.1691, 0.5994], ["C", 0.1703, 0.6685, 0.5839], ["C", 0.3326, 0.0019, 0.5829], ["C", 0.1666, 0.1688, 0.5835], ["C", 0.3375, 0.5042, 0.5853], ["C", 0.4998, 0.8374, 0.5829], ["C", 0.5029, 0.3347, 0.5835], ["C", 0.6689, 0.6707, 0.5829], ["C", 0.8341, 0.0024, 0.5843], ["C", 0.6685, 0.1704, 0.5842], ["C", 0.8349, 0.5061, 0.585], ["C", 0.0018, 0.8358, 0.5829], ["C", 0.0, 0.3338, 0.5842], ["Si", 0.1676, 0.6667, 0.5426], ["Si", 0.3332, 0.0002, 0.5421], ["Si", 0.1663, 0.1669, 0.5423], ["Si", 0.3337, 0.5009, 0.543], ["Si", 0.4994, 0.8338, 0.542], ["Si", 0.5008, 0.3334, 0.5423], ["Si", 0.6672, 0.6671, 0.5419], ["Si", 0.8335, 0.001, 0.5425], ["Si", 0.6674, 0.1678, 0.5428], ["Si", 0.8334, 0.501, 0.5431], ["Si", 0.0002, 0.8334, 0.542], ["Si", 0.9996, 0.3331, 0.543], ["C", 0.1667, 0.5, 0.5286], ["C", 0.3333, 0.8333, 0.5286], ["C", 0.1667, 1.0, 0.5286], ["C", 0.3333, 0.3333, 0.5286], ["C", 0.5, 0.6667, 0.5286], ["C", 0.5, 0.1667, 0.5286], ["C", 0.6667, 0.5, 0.5286], ["C", 0.8333, 0.8333, 0.5286], ["C", 0.6667, 1.0, 0.5286], ["C", 0.8333, 0.3333, 0.5286], ["C", 0.0, 0.6667, 0.5286], ["C", 0.0, 0.1667, 0.5286], ["Si", 0.1667, 0.5, 0.4873], ["Si", 0.3333, 0.8333, 0.4873], ["Si", 0.1667, 1.0, 0.4873], ["Si", 0.3333, 0.3333, 0.4873], ["Si", 0.5, 0.6667, 0.4873], ["Si", 0.5, 0.1667, 0.4873], ["Si", 0.6667, 0.5, 0.4873], ["Si", 0.8333, 0.8333, 0.4873], ["Si", 0.6667, 1.0, 0.4873], ["Si", 0.8333, 0.3333, 0.4873], ["Si", 0.0, 0.6667, 0.4873], ["Si", 0.0, 0.1667, 0.4873], ["C", 0.1667, 0.6667, 0.4736], ["C", 0.3333, 0.0, 0.4736], ["C", 0.1667, 0.1667, 0.4736], ["C", 0.3333, 0.5, 0.4736], ["C", 0.5, 0.8333, 0.4736], ["C", 0.5, 0.3333, 0.4736], ["C", 0.6667, 0.6667, 0.4736], ["C", 0.8333, 0.0, 0.4736], ["C", 0.6667, 0.1667, 0.4736], ["C", 0.8333, 0.5, 0.4736], ["C", 0.0, 0.8333, 0.4736], ["C", 0.0, 0.3333, 0.4736], ["Si", 0.1667, 0.6667, 0.4324], ["Si", 0.3333, 0.0, 0.4324], ["Si", 0.1667, 0.1667, 0.4324], ["Si", 0.3333, 0.5, 0.4324], ["Si", 0.5, 0.8333, 0.4324], ["Si", 0.5, 0.3333, 0.4324], ["Si", 0.6667, 0.6667, 0.4324], ["Si", 0.8333, 0.0, 0.4324], ["Si", 0.6667, 0.1667, 0.4324], ["Si", 0.8333, 0.5, 0.4324], ["Si", 0.0, 0.8333, 0.4324], ["Si", 0.0, 0.3333, 0.4324], ["C", 1.0, 0.5, 0.4189], ["C", 0.1667, 0.8333, 0.4189], ["C", 0.0, 0.0, 0.4189], ["C", 0.1667, 0.3333, 0.4189], ["C", 0.3333, 0.6667, 0.4189], ["C", 0.3333, 0.1667, 0.4189], ["C", 0.5, 0.5, 0.4189], ["C", 0.6667, 0.8333, 0.4189], ["C", 0.5, 1.0, 0.4189], ["C", 0.6667, 0.3333, 0.4189], ["C", 0.8333, 0.6667, 0.4189], ["C", 0.8333, 0.1667, 0.4189], ["Si", 1.0, 0.5, 0.3776], ["Si", 0.1667, 0.8333, 0.3776], ["Si", 0.0, 0.0, 0.3776], ["Si", 0.1667, 0.3333, 0.3776], ["Si", 0.3333, 0.6667, 0.3776], ["Si", 0.3333, 0.1667, 0.3776], ["Si", 0.5, 0.5, 0.3776], ["Si", 0.6667, 0.8333, 0.3776], ["Si", 0.5, 1.0, 0.3776], ["Si", 0.6667, 0.3333, 0.3776], ["Si", 0.8333, 0.6667, 0.3776], ["Si", 0.8333, 0.1667, 0.3776], ["C", 0.1667, 0.6667, 0.3639], ["C", 0.3333, 0.0, 0.3639], ["C", 0.1667, 0.1667, 0.3639], ["C", 0.3333, 0.5, 0.3639], ["C", 0.5, 0.8333, 0.3639], ["C", 0.5, 0.3333, 0.3639], ["C", 0.6667, 0.6667, 0.3639], ["C", 0.8333, 0.0, 0.3639], ["C", 0.6667, 0.1667, 0.3639], ["C", 0.8333, 0.5, 0.3639], ["C", 0.0, 0.8333, 0.3639], ["C", 0.0, 0.3333, 0.3639], ["H", 0.1667, 0.6667, 0.3406], ["H", 0.3333, 0.0, 0.3406], ["H", 0.1667, 0.1667, 0.3406], ["H", 0.3333, 0.5, 0.3406], ["H", 0.5, 0.8333, 0.3406], ["H", 0.5, 0.3333, 0.3406], ["H", 0.6667, 0.6667, 0.3406], ["H", 0.8333, 0.0, 0.3406], ["H", 0.6667, 0.1667, 0.3406], ["H", 0.8333, 0.5, 0.3406], ["H", 0.0, 0.8333, 0.3406], ["H", 0.0, 0.3333, 0.3406], ["Si", 0.9889, 0.4953, 0.9995], ["Si", 0.1639, 0.8353, 0.9997], ["Si", 0.9993, 0.0002, 0.003], ["Si", 0.1641, 0.3346, 0.9984], ["Si", 0.3318, 0.6684, 0.9972], ["Si", 0.3361, 0.1726, 0.0015], ["Si", 0.5006, 0.5047, 0.9987], ["Si", 0.6702, 0.8401, 0.9993], ["Si", 0.4975, 0.0068, 0.9986], ["Si", 0.6603, 0.3313, 0.0024], ["Si", 0.8342, 0.6709, 0.0011], ["Si", 0.8331, 0.1697, 0.0029], ["C", 0.1633, 0.6652, 0.0118], ["C", 0.333, 0.0032, 0.0138], ["C", 0.1672, 0.1699, 0.0133], ["C", 0.3319, 0.502, 0.0118], ["C", 0.4994, 0.8378, 0.0109], ["C", 0.4984, 0.339, 0.0148], ["C", 0.6651, 0.6715, 0.0131], ["C", 0.8328, 0.002, 0.0152], ["C", 0.6644, 0.1664, 0.0143], ["C", 0.8279, 0.5001, 0.0145], ["C", 0.0004, 0.8357, 0.0149], ["C", 0.0006, 0.3353, 0.0141], ["Si", 0.1662, 0.666, 0.0539], ["Si", 0.3335, 0.0004, 0.0549], ["Si", 0.1671, 0.1677, 0.055], ["Si", 0.3329, 0.5005, 0.054], ["Si", 0.4997, 0.8341, 0.0539], ["Si", 0.4998, 0.3349, 0.0554], ["Si", 0.666, 0.6675, 0.0546], ["Si", 0.8328, 0.9996, 0.0558], ["Si", 0.6658, 0.1661, 0.0554], ["Si", 0.8326, 0.5001, 0.0552], ["Si", 0.0003, 0.8335, 0.0555], ["Si", 0.0008, 0.3342, 0.0551], ["C", 0.1667, 0.5, 0.0684], ["C", 0.3333, 0.8333, 0.0684], ["C", 0.1667, 1.0, 0.0684], ["C", 0.3333, 0.3333, 0.0684], ["C", 0.5, 0.6667, 0.0684], ["C", 0.5, 0.1667, 0.0684], ["C", 0.6667, 0.5, 0.0684], ["C", 0.8333, 0.8333, 0.0684], ["C", 0.6667, 1.0, 0.0684], ["C", 0.8333, 0.3333, 0.0684], ["C", 0.0, 0.6667, 0.0684], ["C", 0.0, 0.1667, 0.0684], ["Si", 0.1667, 0.5, 0.1097], ["Si", 0.3333, 0.8333, 0.1097], ["Si", 0.1667, 1.0, 0.1097], ["Si", 0.3333, 0.3333, 0.1097], ["Si", 0.5, 0.6667, 0.1097], ["Si", 0.5, 0.1667, 0.1097], ["Si", 0.6667, 0.5, 0.1097], ["Si", 0.8333, 0.8333, 0.1097], ["Si", 0.6667, 1.0, 0.1097], ["Si", 0.8333, 0.3333, 0.1097], ["Si", 0.0, 0.6667, 0.1097], ["Si", 0.0, 0.1667, 0.1097], ["C", 0.1667, 0.6667, 0.1234], ["C", 0.3333, 0.0, 0.1234], ["C", 0.1667, 0.1667, 0.1234], ["C", 0.3333, 0.5, 0.1234], ["C", 0.5, 0.8333, 0.1234], ["C", 0.5, 0.3333, 0.1234], ["C", 0.6667, 0.6667, 0.1234], ["C", 0.8333, 0.0, 0.1234], ["C", 0.6667, 0.1667, 0.1234], ["C", 0.8333, 0.5, 0.1234], ["C", 0.0, 0.8333, 0.1234], ["C", 0.0, 0.3333, 0.1234], ["Si", 0.1667, 0.6667, 0.1646], ["Si", 0.3333, 0.0, 0.1646], ["Si", 0.1667, 0.1667, 0.1646], ["Si", 0.3333, 0.5, 0.1646], ["Si", 0.5, 0.8333, 0.1646], ["Si", 0.5, 0.3333, 0.1646], ["Si", 0.6667, 0.6667, 0.1646], ["Si", 0.8333, 0.0, 0.1646], ["Si", 0.6667, 0.1667, 0.1646], ["Si", 0.8333, 0.5, 0.1646], ["Si", 0.0, 0.8333, 0.1646], ["Si", 0.0, 0.3333, 0.1646], ["C", 1.0, 0.5, 0.1782], ["C", 0.1667, 0.8333, 0.1782], ["C", 0.0, 0.0, 0.1782], ["C", 0.1667, 0.3333, 0.1782], ["C", 0.3333, 0.6667, 0.1782], ["C", 0.3333, 0.1667, 0.1782], ["C", 0.5, 0.5, 0.1782], ["C", 0.6667, 0.8333, 0.1782], ["C", 0.5, 1.0, 0.1782], ["C", 0.6667, 0.3333, 0.1782], ["C", 0.8333, 0.6667, 0.1782], ["C", 0.8333, 0.1667, 0.1782], ["Si", 1.0, 0.5, 0.2194], ["Si", 0.1667, 0.8333, 0.2194], ["Si", 0.0, 0.0, 0.2194], ["Si", 0.1667, 0.3333, 0.2194], ["Si", 0.3333, 0.6667, 0.2194], ["Si", 0.3333, 0.1667, 0.2194], ["Si", 0.5, 0.5, 0.2194], ["Si", 0.6667, 0.8333, 0.2194], ["Si", 0.5, 1.0, 0.2194], ["Si", 0.6667, 0.3333, 0.2194], ["Si", 0.8333, 0.6667, 0.2194], ["Si", 0.8333, 0.1667, 0.2194], ["C", 0.1667, 0.6667, 0.2332], ["C", 0.3333, 0.0, 0.2332], ["C", 0.1667, 0.1667, 0.2332], ["C", 0.3333, 0.5, 0.2332], ["C", 0.5, 0.8333, 0.2332], ["C", 0.5, 0.3333, 0.2332], ["C", 0.6667, 0.6667, 0.2332], ["C", 0.8333, 0.0, 0.2332], ["C", 0.6667, 0.1667, 0.2332], ["C", 0.8333, 0.5, 0.2332], ["C", 0.0, 0.8333, 0.2332], ["C", 0.0, 0.3333, 0.2332], ["H", 0.1667, 0.6667, 0.2565], ["H", 0.3333, 0.0, 0.2565], ["H", 0.1667, 0.1667, 0.2565], ["H", 0.3333, 0.5, 0.2565], ["H", 0.5, 0.8333, 0.2565], ["H", 0.5, 0.3333, 0.2565], ["H", 0.6667, 0.6667, 0.2565], ["H", 0.8333, 0.0, 0.2565], ["H", 0.6667, 0.1667, 0.2565], ["H", 0.8333, 0.5, 0.2565], ["H", 0.0, 0.8333, 0.2565], ["H", 0.0, 0.3333, 0.2565], ["O", 0.4795, 0.8317, 0.9056], ["O", 0.3296, 0.0484, 0.9211], ["O", 0.1277, 0.679, 0.695], ["Tb", 0.1676, 0.1361, 0.932], ["O", 0.8254, 0.3631, 0.6903], ["O", 0.8705, 0.0347, 0.8353], ["O", 0.6283, 0.304, 0.9674], ["Tb", 0.9182, 0.5682, 0.6662], ["O", 0.6946, 0.5524, 0.6865], ["O", 0.6073, 0.8644, 0.8556], ["O", 0.3513, 0.1862, 0.9651], ["O", 0.4871, 0.5121, 0.7897], ["Tb", 0.8766, 0.2472, 0.8494], ["O", 0.3611, 0.2317, 0.8592], ["O", 0.1652, 0.8442, 0.965], ["O", 0.4916, 0.0033, 0.6322], ["O", 0.5369, 0.5073, 0.6317], ["O", 0.0088, 0.5061, 0.6329], ["O", 0.0381, 0.9958, 0.7377], ["Tb", 0.7255, 0.237, 0.7805], ["O", 0.986, 0.0057, 0.9666], ["Tb", 0.5748, 0.2505, 0.8689], ["Si", 0.0186, 0.5952, 0.8937], ["O", 0.8253, 0.161, 0.6354], ["O", 0.434, 0.3527, 0.6782], ["Tb", 0.2268, 0.968, 0.864], ["Si", 0.3514, 0.3767, 0.7736], ["O", 0.9487, 0.3049, 0.8036], ["O", 0.6604, 0.4973, 0.8606], ["Si", 0.5571, 0.9489, 0.8784], ["Si", 0.9059, 0.8994, 0.7596], ["O", 0.6768, 0.4114, 0.7709], ["Tb", 0.3337, 0.9123, 0.7804], ["O", 0.2668, 0.3559, 0.9025], ["Si", 0.5528, 0.5123, 0.6667], ["O", 0.9477, 0.4569, 0.9654], ["Tb", 0.6963, 0.9153, 0.7134], ["O", 0.1844, 0.8964, 0.8187], ["Si", 0.8497, 0.0211, 0.952], ["O", 0.4081, 0.0973, 0.6807], ["O", 0.9835, 0.2407, 0.7055], ["Tb", 0.0988, 0.5117, 0.7767], ["Tb", 0.6447, 0.1639, 0.6643], ["O", 0.4872, 0.0275, 0.9619], ["Tb", 0.0632, 0.7884, 0.7254], ["O", 0.579, 0.7166, 0.7382], ["Tb", 0.0146, 0.1785, 0.6633], ["O", 0.8125, 0.7952, 0.8673], ["O", 0.1679, 0.3288, 0.6335], ["Tb", 0.6332, 0.5412, 0.7352], ["O", 0.3203, 0.7038, 0.783], ["O", 0.8361, 0.1565, 0.9667], ["O", 0.2805, 0.9598, 0.7376], ["Si", 0.0316, 0.7902, 0.8017], ["O", 0.3621, 0.699, 0.6354], ["O", 0.6949, 0.1151, 0.8826], ["O", 0.1553, 0.3242, 0.9621], ["Tb", 0.2955, 0.8515, 0.6672], ["Si", 0.8654, 0.2824, 0.7159], ["Si", 0.745, 0.6357, 0.8815], ["O", 0.1849, 0.1322, 0.6821], ["O", 0.5252, 0.8801, 0.6782], ["Si", 0.2284, 0.2527, 0.8721], ["O", 0.8326, 0.9235, 0.6765], ["O", 0.0794, 0.7273, 0.7735], ["O", 0.9264, 0.0983, 0.9221], ["O", 0.2034, 0.3855, 0.7768], ["Tb", 0.2847, 0.82, 0.9305], ["O", 0.5102, 0.5109, 0.9625], ["Tb", 0.9985, 0.3485, 0.9326], ["O", 0.162, 0.8308, 0.632], ["Tb", 0.0672, 0.1758, 0.8032], ["O", 0.798, 0.9621, 0.7623], ["O", 0.1132, 0.5859, 0.9211], ["O", 0.997, 0.9883, 0.6329], ["Tb", 0.4343, 0.5951, 0.9256], ["Si", 0.3384, 0.1881, 0.6657], ["O", 0.8437, 0.7338, 0.7484], ["O", 0.9854, 0.9136, 0.7918], ["O", 0.8682, 0.6092, 0.9002], ["Si", 0.7525, 0.8672, 0.8425], ["O", 0.9918, 0.808, 0.68], ["Si", 0.9092, 0.853, 0.6567], ["O", 0.7031, 0.2884, 0.829], ["O", 0.1347, 0.7558, 0.8826], ["O", 0.3328, 0.1721, 0.6314], ["O", 0.1373, 0.2822, 0.8475], ["O", 0.9507, 0.4289, 0.8818], ["Tb", 0.6836, 0.5208, 0.8117], ["O", 0.9118, 0.3718, 0.7467], ["O", 0.562, 0.0031, 0.7834], ["O", 0.8386, 0.6748, 0.9665], ["Tb", 0.5536, 0.7748, 0.7817], ["O", 0.676, 0.3383, 0.6349], ["O", 0.4404, 0.9939, 0.8653], ["Tb", 0.2617, 0.1469, 0.7282], ["O", 0.2816, 0.205, 0.7833], ["O", 0.6948, 0.7541, 0.8157], ["Si", 0.5152, 0.7611, 0.6543], ["O", 0.512, 0.6371, 0.6753], ["O", 0.6349, 0.6167, 0.9082], ["Si", 0.4717, 0.1611, 0.9439], ["O", 0.3452, 0.6757, 0.9611], ["O", 0.7079, 0.1288, 0.7186], ["O", 0.7023, 0.8732, 0.9627], ["O", 0.5683, 0.2764, 0.9177], ["O", 0.841, 0.7053, 0.6343], ["O", 0.9135, 0.6581, 0.82], ["Tb", 0.7072, 0.5011, 0.9398], ["O", 0.3993, 0.3777, 0.7398], ["O", 0.1286, 0.0869, 0.8857], ["O", 0.6487, 0.823, 0.6315]]}, "structure_after_r2scan": {"lattice_angstrom": [[9.228, 5.328, 0.0], [-9.228, 5.328, 0.0], [0.0, 0.0, 45.902]], "sites_fractional": [["Si", 0.0031, 0.4996, 0.5974], ["Si", 0.168, 0.8331, 0.5965], ["Si", 0.0013, 0.9968, 0.5961], ["Si", 0.1662, 0.3325, 0.5986], ["Si", 0.3377, 0.6715, 0.598], ["Si", 0.3331, 0.1665, 0.5959], ["Si", 0.5062, 0.5001, 0.5965], ["Si", 0.6641, 0.833, 0.5954], ["Si", 0.4968, 0.0008, 0.5963], ["Si", 0.6694, 0.3345, 0.5986], ["Si", 0.8354, 0.6727, 0.5969], ["Si", 0.8317, 0.1659, 0.5983], ["C", 0.1703, 0.6667, 0.5837], ["C", 0.332, 0.0006, 0.5825], ["C", 0.166, 0.166, 0.5835], ["C", 0.3364, 0.5018, 0.5855], ["C", 0.4998, 0.835, 0.5826], ["C", 0.5019, 0.3326, 0.5834], ["C", 0.6686, 0.6686, 0.5827], ["C", 0.8341, 0.9997, 0.5841], ["C", 0.6672, 0.1675, 0.5838], ["C", 0.8346, 0.5035, 0.5847], ["C", 0.0014, 0.8331, 0.5826], ["C", 0.9994, 0.3315, 0.5838], ["Si", 0.1678, 0.6665, 0.5425], ["Si", 0.333, 0.0, 0.5419], ["Si", 0.1661, 0.1663, 0.5423], ["Si", 0.3335, 0.5004, 0.543], ["Si", 0.4994, 0.8334, 0.5419], ["Si", 0.5006, 0.3329, 0.5423], ["Si", 0.6672, 0.6669, 0.5419], ["Si", 0.8336, 0.0004, 0.5424], ["Si", 0.667, 0.1672, 0.5426], ["Si", 0.8332, 0.5006, 0.5429], ["Si", 0.0002, 0.8331, 0.5419], ["Si", 0.9996, 0.3326, 0.5427], ["C", 0.1667, 0.5, 0.5286], ["C", 0.3333, 0.8333, 0.5286], ["C", 0.1667, 1.0, 0.5286], ["C", 0.3333, 0.3333, 0.5286], ["C", 0.5, 0.6667, 0.5286], ["C", 0.5, 0.1667, 0.5286], ["C", 0.6667, 0.5, 0.5286], ["C", 0.8333, 0.8333, 0.5286], ["C", 0.6667, 1.0, 0.5286], ["C", 0.8333, 0.3333, 0.5286], ["C", 0.0, 0.6667, 0.5286], ["C", 0.0, 0.1667, 0.5286], ["Si", 0.1667, 0.5, 0.4873], ["Si", 0.3333, 0.8333, 0.4873], ["Si", 0.1667, 1.0, 0.4873], ["Si", 0.3333, 0.3333, 0.4873], ["Si", 0.5, 0.6667, 0.4873], ["Si", 0.5, 0.1667, 0.4873], ["Si", 0.6667, 0.5, 0.4873], ["Si", 0.8333, 0.8333, 0.4873], ["Si", 0.6667, 1.0, 0.4873], ["Si", 0.8333, 0.3333, 0.4873], ["Si", 0.0, 0.6667, 0.4873], ["Si", 0.0, 0.1667, 0.4873], ["C", 0.1667, 0.6667, 0.4736], ["C", 0.3333, 0.0, 0.4736], ["C", 0.1667, 0.1667, 0.4736], ["C", 0.3333, 0.5, 0.4736], ["C", 0.5, 0.8333, 0.4736], ["C", 0.5, 0.3333, 0.4736], ["C", 0.6667, 0.6667, 0.4736], ["C", 0.8333, 0.0, 0.4736], ["C", 0.6667, 0.1667, 0.4736], ["C", 0.8333, 0.5, 0.4736], ["C", 0.0, 0.8333, 0.4736], ["C", 0.0, 0.3333, 0.4736], ["Si", 0.1667, 0.6667, 0.4324], ["Si", 0.3333, 0.0, 0.4324], ["Si", 0.1667, 0.1667, 0.4324], ["Si", 0.3333, 0.5, 0.4324], ["Si", 0.5, 0.8333, 0.4324], ["Si", 0.5, 0.3333, 0.4324], ["Si", 0.6667, 0.6667, 0.4324], ["Si", 0.8333, 0.0, 0.4324], ["Si", 0.6667, 0.1667, 0.4324], ["Si", 0.8333, 0.5, 0.4324], ["Si", 0.0, 0.8333, 0.4324], ["Si", 0.0, 0.3333, 0.4324], ["C", 1.0, 0.5, 0.4189], ["C", 0.1667, 0.8333, 0.4189], ["C", 0.0, 0.0, 0.4189], ["C", 0.1667, 0.3333, 0.4189], ["C", 0.3333, 0.6667, 0.4189], ["C", 0.3333, 0.1667, 0.4189], ["C", 0.5, 0.5, 0.4189], ["C", 0.6667, 0.8333, 0.4189], ["C", 0.5, 1.0, 0.4189], ["C", 0.6667, 0.3333, 0.4189], ["C", 0.8333, 0.6667, 0.4189], ["C", 0.8333, 0.1667, 0.4189], ["Si", 1.0, 0.5, 0.3776], ["Si", 0.1667, 0.8333, 0.3776], ["Si", 0.0, 0.0, 0.3776], ["Si", 0.1667, 0.3333, 0.3776], ["Si", 0.3333, 0.6667, 0.3776], ["Si", 0.3333, 0.1667, 0.3776], ["Si", 0.5, 0.5, 0.3776], ["Si", 0.6667, 0.8333, 0.3776], ["Si", 0.5, 1.0, 0.3776], ["Si", 0.6667, 0.3333, 0.3776], ["Si", 0.8333, 0.6667, 0.3776], ["Si", 0.8333, 0.1667, 0.3776], ["C", 0.1667, 0.6667, 0.3639], ["C", 0.3333, 0.0, 0.3639], ["C", 0.1667, 0.1667, 0.3639], ["C", 0.3333, 0.5, 0.3639], ["C", 0.5, 0.8333, 0.3639], ["C", 0.5, 0.3333, 0.3639], ["C", 0.6667, 0.6667, 0.3639], ["C", 0.8333, 0.0, 0.3639], ["C", 0.6667, 0.1667, 0.3639], ["C", 0.8333, 0.5, 0.3639], ["C", 0.0, 0.8333, 0.3639], ["C", 0.0, 0.3333, 0.3639], ["H", 0.1667, 0.6667, 0.3406], ["H", 0.3333, 0.0, 0.3406], ["H", 0.1667, 0.1667, 0.3406], ["H", 0.3333, 0.5, 0.3406], ["H", 0.5, 0.8333, 0.3406], ["H", 0.5, 0.3333, 0.3406], ["H", 0.6667, 0.6667, 0.3406], ["H", 0.8333, 0.0, 0.3406], ["H", 0.6667, 0.1667, 0.3406], ["H", 0.8333, 0.5, 0.3406], ["H", 0.0, 0.8333, 0.3406], ["H", 0.0, 0.3333, 0.3406], ["Si", 0.9872, 0.492, 0.9985], ["Si", 0.1639, 0.8327, 0.9989], ["Si", 0.9988, 0.9971, 0.0029], ["Si", 0.1658, 0.3319, 0.9979], ["Si", 0.3324, 0.6645, 0.9972], ["Si", 0.3365, 0.1684, 0.0011], ["Si", 0.5017, 0.5008, 0.9989], ["Si", 0.6693, 0.8361, 0.9994], ["Si", 0.4976, 0.0016, 0.9989], ["Si", 0.659, 0.3255, 0.0027], ["Si", 0.8346, 0.6701, 0.0007], ["Si", 0.8327, 0.1658, 0.0026], ["C", 0.1627, 0.6623, 0.0112], ["C", 0.3328, 0.9998, 0.0136], ["C", 0.1676, 0.1669, 0.0129], ["C", 0.3326, 0.4988, 0.0118], ["C", 0.4991, 0.8339, 0.0113], ["C", 0.4977, 0.3348, 0.0149], ["C", 0.6654, 0.6688, 0.0132], ["C", 0.8327, 0.9991, 0.0152], ["C", 0.665, 0.1623, 0.0146], ["C", 0.8272, 0.4976, 0.014], ["C", 0.001, 0.8334, 0.0148], ["C", 0.0007, 0.3328, 0.0134], ["Si", 0.1658, 0.6653, 0.0536], ["Si", 0.3333, 0.9997, 0.0547], ["Si", 0.1674, 0.1672, 0.0548], ["Si", 0.3329, 0.4997, 0.0539], ["Si", 0.4997, 0.8334, 0.0539], ["Si", 0.4994, 0.3342, 0.0554], ["Si", 0.666, 0.667, 0.0545], ["Si", 0.8327, 0.9992, 0.0557], ["Si", 0.666, 0.1653, 0.0554], ["Si", 0.8323, 0.4997, 0.0549], ["Si", 0.0004, 0.8331, 0.0553], ["Si", 0.001, 0.3339, 0.0547], ["C", 0.1667, 0.5, 0.0684], ["C", 0.3333, 0.8333, 0.0684], ["C", 0.1667, 1.0, 0.0684], ["C", 0.3333, 0.3333, 0.0684], ["C", 0.5, 0.6667, 0.0684], ["C", 0.5, 0.1667, 0.0684], ["C", 0.6667, 0.5, 0.0684], ["C", 0.8333, 0.8333, 0.0684], ["C", 0.6667, 1.0, 0.0684], ["C", 0.8333, 0.3333, 0.0684], ["C", 0.0, 0.6667, 0.0684], ["C", 0.0, 0.1667, 0.0684], ["Si", 0.1667, 0.5, 0.1097], ["Si", 0.3333, 0.8333, 0.1097], ["Si", 0.1667, 1.0, 0.1097], ["Si", 0.3333, 0.3333, 0.1097], ["Si", 0.5, 0.6667, 0.1097], ["Si", 0.5, 0.1667, 0.1097], ["Si", 0.6667, 0.5, 0.1097], ["Si", 0.8333, 0.8333, 0.1097], ["Si", 0.6667, 1.0, 0.1097], ["Si", 0.8333, 0.3333, 0.1097], ["Si", 0.0, 0.6667, 0.1097], ["Si", 0.0, 0.1667, 0.1097], ["C", 0.1667, 0.6667, 0.1234], ["C", 0.3333, 0.0, 0.1234], ["C", 0.1667, 0.1667, 0.1234], ["C", 0.3333, 0.5, 0.1234], ["C", 0.5, 0.8333, 0.1234], ["C", 0.5, 0.3333, 0.1234], ["C", 0.6667, 0.6667, 0.1234], ["C", 0.8333, 0.0, 0.1234], ["C", 0.6667, 0.1667, 0.1234], ["C", 0.8333, 0.5, 0.1234], ["C", 0.0, 0.8333, 0.1234], ["C", 0.0, 0.3333, 0.1234], ["Si", 0.1667, 0.6667, 0.1646], ["Si", 0.3333, 0.0, 0.1646], ["Si", 0.1667, 0.1667, 0.1646], ["Si", 0.3333, 0.5, 0.1646], ["Si", 0.5, 0.8333, 0.1646], ["Si", 0.5, 0.3333, 0.1646], ["Si", 0.6667, 0.6667, 0.1646], ["Si", 0.8333, 0.0, 0.1646], ["Si", 0.6667, 0.1667, 0.1646], ["Si", 0.8333, 0.5, 0.1646], ["Si", 0.0, 0.8333, 0.1646], ["Si", 0.0, 0.3333, 0.1646], ["C", 1.0, 0.5, 0.1782], ["C", 0.1667, 0.8333, 0.1782], ["C", 0.0, 0.0, 0.1782], ["C", 0.1667, 0.3333, 0.1782], ["C", 0.3333, 0.6667, 0.1782], ["C", 0.3333, 0.1667, 0.1782], ["C", 0.5, 0.5, 0.1782], ["C", 0.6667, 0.8333, 0.1782], ["C", 0.5, 1.0, 0.1782], ["C", 0.6667, 0.3333, 0.1782], ["C", 0.8333, 0.6667, 0.1782], ["C", 0.8333, 0.1667, 0.1782], ["Si", 1.0, 0.5, 0.2194], ["Si", 0.1667, 0.8333, 0.2194], ["Si", 0.0, 0.0, 0.2194], ["Si", 0.1667, 0.3333, 0.2194], ["Si", 0.3333, 0.6667, 0.2194], ["Si", 0.3333, 0.1667, 0.2194], ["Si", 0.5, 0.5, 0.2194], ["Si", 0.6667, 0.8333, 0.2194], ["Si", 0.5, 1.0, 0.2194], ["Si", 0.6667, 0.3333, 0.2194], ["Si", 0.8333, 0.6667, 0.2194], ["Si", 0.8333, 0.1667, 0.2194], ["C", 0.1667, 0.6667, 0.2332], ["C", 0.3333, 0.0, 0.2332], ["C", 0.1667, 0.1667, 0.2332], ["C", 0.3333, 0.5, 0.2332], ["C", 0.5, 0.8333, 0.2332], ["C", 0.5, 0.3333, 0.2332], ["C", 0.6667, 0.6667, 0.2332], ["C", 0.8333, 0.0, 0.2332], ["C", 0.6667, 0.1667, 0.2332], ["C", 0.8333, 0.5, 0.2332], ["C", 0.0, 0.8333, 0.2332], ["C", 0.0, 0.3333, 0.2332], ["H", 0.1667, 0.6667, 0.2565], ["H", 0.3333, 0.0, 0.2565], ["H", 0.1667, 0.1667, 0.2565], ["H", 0.3333, 0.5, 0.2565], ["H", 0.5, 0.8333, 0.2565], ["H", 0.5, 0.3333, 0.2565], ["H", 0.6667, 0.6667, 0.2565], ["H", 0.8333, 0.0, 0.2565], ["H", 0.6667, 0.1667, 0.2565], ["H", 0.8333, 0.5, 0.2565], ["H", 0.0, 0.8333, 0.2565], ["H", 0.0, 0.3333, 0.2565], ["O", 0.4762, 0.7999, 0.9055], ["O", 0.3385, 0.0382, 0.9205], ["O", 0.1118, 0.6393, 0.692], ["Tb", 0.1658, 0.1137, 0.9316], ["O", 0.8061, 0.3387, 0.6923], ["O", 0.8632, 0.997, 0.8349], ["O", 0.6255, 0.2921, 0.968], ["Tb", 0.9028, 0.5433, 0.6651], ["O", 0.6897, 0.5432, 0.6856], ["O", 0.5996, 0.8266, 0.855], ["O", 0.3527, 0.1766, 0.9644], ["O", 0.4855, 0.4758, 0.7861], ["Tb", 0.8739, 0.2133, 0.8498], ["O", 0.3573, 0.2016, 0.858], ["O", 0.1655, 0.8421, 0.9641], ["O", 0.4843, 0.9962, 0.6314], ["O", 0.5395, 0.5063, 0.6312], ["O", 0.0083, 0.499, 0.6321], ["O", 0.035, 0.9469, 0.7372], ["Tb", 0.72, 0.1985, 0.78], ["O", 0.9838, 0.0, 0.9666], ["Tb", 0.5706, 0.2181, 0.8699], ["Si", 0.018, 0.5697, 0.8932], ["O", 0.821, 0.1546, 0.6344], ["O", 0.4279, 0.3506, 0.6769], ["Tb", 0.2241, 0.9398, 0.8624], ["Si", 0.3449, 0.3344, 0.7722], ["O", 0.9416, 0.2636, 0.8032], ["O", 0.6568, 0.4643, 0.8603], ["Si", 0.552, 0.9137, 0.8779], ["Si", 0.9045, 0.8607, 0.7603], ["O", 0.6702, 0.3718, 0.7699], ["Tb", 0.3305, 0.8746, 0.7782], ["O", 0.2651, 0.3274, 0.9013], ["Si", 0.5492, 0.5098, 0.666], ["O", 0.9412, 0.4523, 0.9643], ["Tb", 0.7088, 0.9189, 0.7149], ["O", 0.1861, 0.8591, 0.8178], ["Si", 0.8463, 0.0116, 0.9518], ["O", 0.3985, 0.0918, 0.6815], ["O", 0.9133, 0.1677, 0.7045], ["Tb", 0.0953, 0.4748, 0.779], ["Tb", 0.636, 0.1507, 0.6622], ["O", 0.4892, 0.0165, 0.9622], ["Tb", 0.049, 0.7352, 0.7256], ["O", 0.5876, 0.704, 0.7371], ["Tb", 0.0036, 0.1628, 0.6623], ["O", 0.8096, 0.7614, 0.8671], ["O", 0.1609, 0.32, 0.6334], ["Tb", 0.6195, 0.5124, 0.7346], ["O", 0.3186, 0.6679, 0.7818], ["O", 0.8353, 0.1494, 0.9663], ["O", 0.274, 0.9047, 0.7329], ["Si", 0.0312, 0.7518, 0.8019], ["O", 0.363, 0.699, 0.6354], ["O", 0.6893, 0.0792, 0.8819], ["O", 0.1601, 0.3219, 0.9615], ["Tb", 0.2811, 0.8345, 0.6682], ["Si", 0.8413, 0.2575, 0.7183], ["Si", 0.7386, 0.6015, 0.8814], ["O", 0.1789, 0.1274, 0.6823], ["O", 0.5323, 0.8839, 0.6782], ["Si", 0.2253, 0.2227, 0.8714], ["O", 0.8323, 0.9031, 0.6768], ["O", 0.078, 0.6912, 0.7734], ["O", 0.9224, 0.0849, 0.9216], ["O", 0.1977, 0.3439, 0.7765], ["Tb", 0.2878, 0.8059, 0.9308], ["O", 0.5139, 0.5023, 0.9629], ["Tb", 0.9949, 0.333, 0.9329], ["O", 0.164, 0.8301, 0.6314], ["Tb", 0.0572, 0.1331, 0.8025], ["O", 0.8117, 0.9404, 0.7634], ["O", 0.1185, 0.5684, 0.9203], ["O", 0.9958, 0.9798, 0.6329], ["Tb", 0.4268, 0.5687, 0.9257], ["Si", 0.3323, 0.1851, 0.6656], ["O", 0.8333, 0.6916, 0.7511], ["O", 0.9845, 0.8747, 0.7923], ["O", 0.8656, 0.5798, 0.8999], ["Si", 0.7463, 0.8299, 0.8425], ["O", 0.002, 0.7951, 0.6792], ["Si", 0.9153, 0.8412, 0.6568], ["O", 0.7007, 0.2563, 0.8295], ["O", 0.1284, 0.7282, 0.8809], ["O", 0.331, 0.1673, 0.6314], ["O", 0.1324, 0.2482, 0.8464], ["O", 0.9521, 0.4023, 0.8821], ["Tb", 0.6809, 0.4825, 0.8109], ["O", 0.927, 0.3613, 0.7458], ["O", 0.5576, 0.9605, 0.784], ["O", 0.8411, 0.6783, 0.9661], ["Tb", 0.5526, 0.7424, 0.7819], ["O", 0.6777, 0.3341, 0.6344], ["O", 0.4343, 0.9576, 0.8651], ["Tb", 0.2599, 0.1007, 0.7261], ["O", 0.2789, 0.1634, 0.7818], ["O", 0.6915, 0.7156, 0.8157], ["Si", 0.5176, 0.7627, 0.6543], ["O", 0.5085, 0.634, 0.6746], ["O", 0.6287, 0.5857, 0.9078], ["Si", 0.4767, 0.1508, 0.9441], ["O", 0.346, 0.6678, 0.9613], ["O", 0.688, 0.1201, 0.7302], ["O", 0.6992, 0.8664, 0.9628], ["O", 0.5804, 0.2614, 0.918], ["O", 0.8424, 0.6973, 0.6339], ["O", 0.9141, 0.6168, 0.8196], ["Tb", 0.7172, 0.4915, 0.9413], ["O", 0.3876, 0.3353, 0.738], ["O", 0.125, 0.0578, 0.8854], ["O", 0.6487, 0.8217, 0.6312]]}, "definitions": "The barrier for holes is the channel's valence edge less the insulator's, and that for electrons is the insulator's conduction edge less the channel's. By our own rule, the glass's valence edge passes over one filled level for every 20 anions, which in oxides usually puts it 0.2 to 0.7 eV under the highest, and with nitrogen can put it further. Its conduction edge passes over up to as many empty levels that are spread over fewer than ten atoms.", "run_times": ["r²SCAN and HSE06 on the channel's crystal in our DFT code (8 atoms): 8 s on 16 vCPUs (Intel Xeon).", "melt, quench and vibrations of the glass with PET-MAD, 6 runs (108 atoms): 1,714 to 2,424 s each on 4 vCPUs (AMD EPYC).", "r²SCAN relaxation of the glass in our DFT code, 6 runs (108 atoms): 284 to 584 s each on 16 vCPUs (Intel Xeon).", "levels of the glass in our DFT code, once with HSE06 and twice with dielectric-dependent PBE0, 6 runs (108 atoms): 328 to 396 s each on 16 vCPUs (Intel Xeon).", "melt and quench of the insulator on the channel with PET-MAD, 10 runs (280 atoms): 717 to 1,621 s each on 16 vCPUs (AMD EPYC, Intel Xeon).", "r²SCAN relaxation of the stack in our DFT code, 10 runs (376 atoms): 238 to 366 s each on 16 vCPUs (Intel Xeon)."]}